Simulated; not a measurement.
{"formula": "Ca3Au3In", "space_group": "Pnma", "property": "electric field gradients and quadrupole couplings", "method": {"name": "r²SCAN", "program": "dft", "known_error": "These runs use's own PAW data, which differ from the ground state's."}, "notes": ["The gradients are for atoms at rest. Vzz is the tensor's principal value of largest size. A coupling is the size of eQVzz/h, for the isotope's tabulated quadrupole moment Q (Stone, IAEA, INDC(NDS)-0833, 2021). A site's number counts its element's sites in the structure's order.", "Spin–orbit coupling is left out, which can move the gradients at and beside Au and In. In our tests it moved some heavy elements' by next to nothing, and Bi's in Bi₂Se₃ by over half."], "caution": "Some of these results are doubtful; see the notes after them.", "values": {"sites": {"Ca1": {"Vzz_1e21_V_per_m2": -1.17, "asymmetry": 0.65, "isotope": "43Ca", "quadrupole_coupling_size_MHz": 1.15, "highest_NQR_line_MHz": 0.235}, "Ca2": {"Vzz_1e21_V_per_m2": -2.01, "asymmetry": 0.97, "isotope": "43Ca", "quadrupole_coupling_size_MHz": 1.99, "highest_NQR_line_MHz": 0.382}, "Ca3": {"Vzz_1e21_V_per_m2": 1.3, "asymmetry": 0.54, "isotope": "43Ca", "quadrupole_coupling_size_MHz": 1.28, "highest_NQR_line_MHz": 0.267}, "Au1": {"Vzz_1e21_V_per_m2": 14.0, "asymmetry": 0.61, "Vzz_axis": "at 89° to its shortest bond (to Au)", "isotope": "197Au", "quadrupole_coupling_size_MHz": 185, "highest_NQR_line_MHz": 97.9}, "Au2": {"Vzz_1e21_V_per_m2": 26.1, "asymmetry": 0.24, "Vzz_axis": "at 85° to its shortest bond (to In)", "isotope": "197Au", "quadrupole_coupling_size_MHz": 346, "highest_NQR_line_MHz": 175}, "Au3": {"Vzz_1e21_V_per_m2": 27.9, "asymmetry": 0.52, "Vzz_axis": "at 89° to its shortest bond (to In)", "isotope": "197Au", "quadrupole_coupling_size_MHz": 369, "highest_NQR_line_MHz": 193}, "In": {"Vzz_1e21_V_per_m2": -4.15, "asymmetry": 0.74, "isotope": "115In", "quadrupole_coupling_size_MHz": 77.4, "highest_NQR_line_MHz": 12.3}}}, "structure": {"cell": {"a": 16.658, "b": 4.577, "c": 8.961}, "sites": [["Ca", "4c", 0.0563, 0.25, 0.2495], ["Ca", "4c", 0.1333, 0.25, 0.8686], ["Ca", "4c", 0.3441, 0.25, 0.0245], ["Au", "4c", 0.0298, 0.25, 0.5845], ["Au", "4c", 0.2385, 0.25, 0.3254], ["Au", "4c", 0.452, 0.25, 0.532], ["In", "4c", 0.2923, 0.25, 0.6351]], "relaxed_in": "r²SCAN", "starting_structure": "a calculated one from the Materials Project"}, "ground_state": {"method": "r²SCAN", "program": "dft", "energy_above_hull_meV_per_atom": 0, "magnetic_order": "none"}, "notes_on_the_results": {"notes": ["By Löwdin's projections in the DFT code, Au1's d orbitals hold 9.71 electrons, and dxy + dx²−y² − (dxz + dyz)/2 − dz² is −0.01, with z along the axis of Vzz; Au2's d orbitals hold 9.66 electrons, and dxy + dx²−y² − (dxz + dyz)/2 − dz² is −0.03, with z along the axis of Vzz; Au3's d orbitals hold 9.68 electrons, and dxy + dx²−y² − (dxz + dyz)/2 − dz² is −0.02, with z along the axis of Vzz. These counts move charge from anions to cations, so they compare only between sites with like neighbours, and to about 0.03 electron. A positive imbalance makes Vzz more positive, but uneven p orbitals, which aren't counted, often outweigh it.", "The gradient at Au1, Au2 and Au3 is less sure than the known error says. Those of linear gold(I) were 11 to 38% too small, and those of square-planar gold(III) up to 1.9 mm/s off, most of all where the measured one is near zero.", "At Ca1, Ca2, Ca3 and In, a coarser mesh of k-points may change the gradient by up to a quarter, or by 0.04 × 10²¹ V/m² where it is small.", "Where the asymmetry is near 1, Vzz's sign and axis say little."]}, "run_times": {"this_property": ["r²SCAN single point with electric field gradients (28 atoms, 144 k-points): 3.7 min on 4 vCPUs (Intel Xeon).", "r²SCAN single point with electric field gradients on a coarser k-mesh as a check (28 atoms, 80 k-points): 73 s on 4 vCPUs (Intel Xeon).", "r²SCAN single point (28 atoms, 128 k-points): 63 s on 16 vCPUs (AMD EPYC).", "Together these used 36 vCPU-minutes."]}}